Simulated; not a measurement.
{"formula": "C26H32N2", "space_group": "P-1", "property": "refractive index and optical absorption", "method": {"name": "r²SCAN+rVV10 by independent particles, moved to HSE06's gap, without excitons, local fields, phonons or spin–orbit coupling", "program": "dft", "known_error": "In our tests on three crystals of molecules or rare-gas atoms the refractive index was 6 to 9% too high, partly because their relaxed cells are denser than the measured ones."}, "notes": ["Local fields, which are strong in a molecule or a molecular ion, would lower the index most along its bonds, and can halve the birefringence.", "The onsets rest on HSE06's gap, which is too narrow in such crystals, and leave out excitons, which lower a real edge and so take back much of that error, or reverse it. In our two tests, that gap lay 0.3 and 0.4 eV above the measured edge of absorption.", "Coordinates of k are in the reciprocal axes of the conventional cell."], "caution": "The crystal's structure or ground state is in some doubt; see the notes after the results.", "values": {"refractive_index_at_long_wavelengths": 1.82, "electronic_permittivity": 3.3, "refractive_index_at_589_nm": 1.92, "refractive_index_at_589_nm_by_polarisation": {"at 46° from a": 1.61, "at 49° from b": 1.99, "at 33° from c": 2.12}, "birefringence_at_long_wavelengths": 0.406, "birefringence_at_589_nm": 0.513, "abbe_number": null, "onset_of_direct_absorption_at_1_per_μm_eV": 2.69, "onset_above_band_gap_eV": 0.15, "onset_of_direct_absorption_at_10_per_μm_eV": 2.72, "direct_absorption_at_589_nm_per_μm": 0, "efficiency_of_an_ideal_solar_cell_0.5_μm_thick_by_direct_absorption_percent": 6.8}, "structure": {"cell": {"a": 7.413, "b": 7.858, "c": 8.997, "alpha": 102.52, "beta": 103.04, "gamma": 97.11}, "sites": [["C", "2i", 0.014, 0.2669, 0.2022], ["C", "2i", 0.0141, 0.4653, 0.2501], ["C", "2i", 0.1638, 0.5839, 0.2077], ["C", "2i", 0.198, 0.1316, 0.6697], ["C", "2i", 0.2048, 0.2128, 0.253], ["C", "2i", 0.2448, 0.175, 0.831], ["C", "2i", 0.2805, 0.0018, 0.5864], ["C", "2i", 0.3639, 0.5817, 0.2993], ["C", "2i", 0.3749, 0.0911, 0.9183], ["C", "2i", 0.4078, 0.9195, 0.6661], ["C", "2i", 0.4162, 0.1304, 0.0839], ["C", "2i", 0.4565, 0.4377, 0.221], ["C", "2i", 0.4593, 0.9594, 0.8337], ["H", "2i", 0.0374, 0.7831, 0.9263], ["H", "2i", 0.0353, 0.5069, 0.3786], ["H", "2i", 0.0853, 0.8013, 0.7471], ["H", "2i", 0.1263, 0.5116, 0.8018], ["H", "2i", 0.0979, 0.1964, 0.6049], ["H", "2i", 0.1375, 0.72, 0.2337], ["H", "2i", 0.152, 0.5455, 0.0807], ["H", "2i", 0.183, 0.0683, 0.2306], ["H", "2i", 0.1824, 0.2725, 0.8975], ["H", "2i", 0.2435, 0.9682, 0.4587], ["H", "2i", 0.2639, 0.2659, 0.3812], ["H", "2i", 0.3611, 0.5682, 0.4175], ["H", "2i", 0.4095, 0.5651, 0.6957], ["H", "2i", 0.4557, 0.708, 0.3162], ["H", "2i", 0.4701, 0.8212, 0.6012], ["H", "2i", 0.4952, 0.4732, 0.1194], ["N", "2i", 0.3344, 0.2642, 0.1633]], "relaxed_in": "r²SCAN+rVV10", "starting_structure": "a measured one from the Crystallography Open Database"}, "ground_state": {"method": "r²SCAN+rVV10", "program": "dft", "energy_above_hull_meV_per_atom": 129, "magnetic_order": "none"}, "notes_on_the_results": {"notes": ["Every transition is moved up by 0.74 eV, which makes the least direct gap 2.69 eV, as in HSE06. The band gap in HSE06 is 2.54 eV, and without phonons nothing is absorbed between the two.", "The transition across r²SCAN+rVV10's least direct gap, at the zone-boundary point k = (0.5, −0.5, 0), is weak: its Kane energy 2|p|²/m is 0.17 eV, as a mean over polarisations. The first transition at that point whose mean Kane energy is 1 eV or more lies 1.57 eV higher. But absorption is strong just above that gap, so the transition across the least direct gap doesn't describe the edge.", "Some polarisation reaches 1 per μm at 2.69 eV, and each has done so by 5.19 eV. But they don't all reach it at once until 5.40 eV.", "Up to 10 eV, the mean ε₂, smoothed by 0.1 eV, has 6 peaks, of which the lowest in energy and the most prominent are 1.5 at 2.8 eV, 6.1 at 4.5 eV, 2.0 at 5.7 eV and 1.8 at 6.5 eV.", "The mean index rises by 0.1768 from 656 to 486 nm, for an Abbe number of 5.2, which doesn't count, since the crystal absorbs at or near those wavelengths.", "Sunlight (AM1.5G) offers 5.8 mA/cm² above the band gap of 2.54 eV, of which a film 500 nm thick on a mirror, with no reflection at its front, absorbs 3.3 by direct transitions. With only the radiative loss of a perfect absorber with that gap, a film's efficiency would be 6.8%.", "The remaining notes are on the crystal's structure and ground state.", "In our tests on crystals of molecules, so narrow a gap in r²SCAN+rVV10 was typically 25 to 40% narrower than HSE06's, which may itself be too narrow."]}, "run_times": {"this_property": ["HSE06 single point with band energies (60 atoms, 18 k-points, bands at 7 k-points): 24 s on 16 vCPUs (AMD EPYC).", "r²SCAN+rVV10 single point with independent-particle optics (60 atoms, 48 k-points, 203 bands, k·p interpolation between the k-points): 30 s on 16 vCPUs (AMD EPYC).", "r²SCAN+rVV10 single point with independent-particle optics (60 atoms, 48 k-points, 1 k-point for the optics, 75 empty bands): 25 s on 16 vCPUs (AMD EPYC).", "Together these used 21 vCPU-minutes."]}}